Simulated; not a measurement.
{"formula": "Pb2V2O5(SeO3)2", "space_group": "P-1", "property": "effective masses", "method": {"name": "r²SCAN without spin–orbit coupling or phonons, as the bare bands' conductivity masses, averaged over each edge's carriers at 300 K", "program": "The DFT code and BoltzTraP2 26.3.1"}, "notes": ["A carrier's mass is the harmonic mean over directions.", "The distance to the next band is the least at one k-point, among the states within 0.1 eV of the edge.", "Spin–orbit coupling on its heavy atoms can change the masses markedly.", "Coordinates of k are in the reciprocal axes of the conventional cell.", "The remaining notes are on the crystal's structure and ground state.", "In our tests on thirteen oxides of pentavalent V, the gap in r²SCAN was from 13% narrower than the measured one to 30% wider, and more often wider."], "caution": "Some of these results are doubtful; see the notes after them.", "structure": {"cell": {"a": 6.864, "b": 7.191, "c": 9.865, "alpha": 96.62, "beta": 93.55, "gamma": 95.54}, "sites": [["Pb", "2i", 0.1308, 0.4494, 0.2516], ["Pb", "2i", 0.1761, 0.1435, 0.8937], ["V", "2i", 0.333, 0.9433, 0.2474], ["V", "2i", 0.3403, 0.8387, 0.5507], ["Se", "2i", 0.3347, 0.661, 0.9525], ["Se", "2i", 0.3407, 0.4032, 0.5993], ["O", "2i", 0.119, 0.75, 0.9224], ["O", "2i", 0.1204, 0.7327, 0.532], ["O", "2i", 0.1345, 0.7827, 0.2253], ["O", "2i", 0.23, 0.3945, 0.7458], ["O", "2i", 0.2575, 0.1216, 0.1764], ["O", "2i", 0.2659, 0.471, 0.0364], ["O", "2i", 0.3328, 0.0226, 0.4328], ["O", "2i", 0.3666, 0.9745, 0.7078], ["O", "2i", 0.4472, 0.7008, 0.3709], ["O", "2i", 0.4512, 0.819, 0.0893], ["O", "2i", 0.4609, 0.6306, 0.6261]], "relaxed_in": "r²SCAN", "starting_structure": "a measured one from the Crystallography Open Database"}, "values": {"electron_mass_mₑ": 9.4, "electron_masses_by_direction_mₑ": {"at 6° from [01−1]": 5.5, "at 22° from [011]": 9.4, "at 9° from a": 35}, "electron_density_of_states_mass_mₑ": 9.1, "effective_density_of_conduction_states_at_300_K_per_cm3": 6.9e+20, "conduction_bottom_at": "near k = (−0.44, 0.37, 0.36)", "distance_to_the_next_conduction_band_eV": 0.01, "hole_mass_mₑ": 3.1, "hole_masses_by_direction_mₑ": {"at 14° from [1−1−1]": 1.9, "at 17° from [1−11]": 4.0, "at 14° from [110]": 5.2}, "hole_density_of_states_mass_mₑ": 4.7, "effective_density_of_valence_states_at_300_K_per_cm3": 2.6e+20, "valence_top_at": "near k = (0.34, 0.11, −0.43)", "distance_to_the_next_valence_band_eV": 0.01}, "ground_state": {"method": "r²SCAN", "program": "dft", "energy_above_hull_meV_per_atom": 0, "magnetic_order": "none"}, "notes_on_the_results": {"on_the_method": {"known_error": "We have no test on bands as narrow as its electrons' and holes', whose masses depend strongly on the functional, and whose real carriers often hop as small polarons."}}, "run_times": {"this_property": ["r²SCAN single point with band energies, 6 runs (34 atoms, 24 k-points): from 8 s (bands at 2 k-points) to 50 s (bands at 320 k-points) on 16 vCPUs (AMD EPYC), summing to 3.2 min.", "BoltzTraP2, band interpolation and Boltzmann transport (34 atoms, 11 bands, 578 irreducible k-points): 6 s on 4 vCPUs (AMD EPYC).", "Together these used 52 vCPU-minutes."]}}